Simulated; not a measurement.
{"material": "amorphous Ca₇₀Zr₃₀", "nominal_atomic_percent": {"Ca": 70.0, "Zr": 30.0}, "how_its_cells_were_made": "The learned potential PET-MAD-S 1.6 cooled 6 melts of about 100 atoms (starting temperature 1700 to 2100 K) at 19 to 23 K/ps, with its pressure corrected to DFT's, to 45% of their starting temperature, and then to 300 K in a few ps. VASP, in r²SCAN at one k-point, without spin, then relaxed each glass's atoms and volume at 0 K. So fast a quench leaves more disorder than a real glass has, and the composition may really crystallise or unmix.", "caution": "Some of these results are doubtful; see the notes after them.", "cell": "Number 1 of 6. One cell's values scatter about the glass's.", "atoms_in_the_cell": {"Ca": 70, "Zr": 30}, "structure": {"method": "A learned potential's quench, relaxed in r²SCAN by VASP.", "cubic_cell_side_angstrom": 15.496, "positions_angstrom": {"Ca": [[15.49, 0.24, 14.51], [2.36, 6.49, 7.97], [13.42, 14.62, 1.95], [3.05, 12.4, 13.53], [8.2, 4.78, 8.2], [12.56, 12.18, 14.65], [6.78, 6.98, 0.06], [11.71, 5.4, 13.17], [5.07, 0.16, 7.7], [4.08, 4.28, 2.24], [13.89, 11.88, 8.74], [14.58, 8.24, 8.75], [3.86, 12.72, 1.74], [2.41, 9.54, 10.52], [14.96, 6.74, 12.26], [14.39, 13.4, 5.54], [7.11, 1.59, 1.42], [9.57, 8.49, 13.61], [11.44, 6.43, 9.61], [5.97, 13.93, 10.91], [8.59, 8.64, 9.4], [11.62, 15.1, 7.67], [1.33, 14.85, 2.94], [9.83, 14.29, 0.61], [7.93, 10.91, 0.47], [14.76, 2.95, 11.99], [11.99, 1.55, 14.45], [10.63, 14.53, 4.34], [6.02, 10.16, 12.58], [5.29, 3.71, 14.01], [2.85, 0.74, 11.98], [3.43, 0.81, 0.29], [9.96, 12.0, 9.02], [6.93, 13.82, 2.98], [5.4, 6.92, 10.28], [6.22, 14.04, 14.62], [7.79, 13.17, 6.36], [8.54, 0.56, 9.1], [7.93, 1.49, 5.39], [5.73, 2.81, 10.33], [2.29, 2.6, 8.76], [2.38, 13.21, 9.29], [15.41, 2.4, 2.09], [0.09, 10.0, 13.46], [11.83, 14.66, 11.51], [5.56, 10.97, 8.55], [1.46, 4.3, 14.92], [1.71, 10.09, 6.64], [3.33, 7.73, 13.84], [14.38, 4.36, 8.13], [8.42, 1.2, 12.94], [1.41, 3.65, 5.23], [1.61, 0.02, 6.42], [7.6, 4.82, 3.67], [11.28, 2.76, 10.32], [11.03, 2.36, 2.69], [12.23, 9.83, 11.47], [8.26, 5.21, 11.99], [5.81, 8.02, 6.42], [2.58, 4.91, 11.44], [4.98, 4.15, 6.37], [14.8, 0.38, 9.31], [3.97, 12.75, 5.41], [15.22, 13.2, 12.02], [13.84, 1.52, 5.32], [4.4, 1.03, 4.08], [13.26, 4.82, 0.76], [9.14, 12.41, 12.67], [10.91, 3.42, 6.36], [9.16, 4.15, 0.04]], "Zr": [[11.54, 11.57, 5.82], [5.67, 7.57, 3.19], [9.65, 11.42, 3.36], [3.08, 7.47, 1.65], [11.54, 9.14, 7.37], [0.78, 8.85, 3.5], [2.03, 10.22, 0.92], [11.31, 8.86, 4.31], [5.03, 9.69, 1.08], [6.59, 10.43, 3.81], [8.71, 8.38, 2.87], [0.46, 5.85, 2.8], [0.53, 11.64, 3.24], [3.72, 9.62, 3.7], [12.82, 8.1, 14.99], [13.37, 7.59, 2.64], [10.65, 6.93, 0.99], [15.15, 7.09, 5.49], [0.05, 7.37, 0.42], [12.8, 11.39, 3.02], [14.56, 10.07, 1.02], [10.75, 5.75, 3.7], [14.02, 9.93, 5.39], [13.58, 4.86, 4.27], [9.32, 7.18, 5.9], [2.85, 6.69, 4.41], [0.42, 12.69, 0.43], [12.2, 6.46, 6.24], [11.03, 9.79, 1.22], [8.92, 10.0, 5.87]]}}, "density": {"method": "The volume that VASP's r²SCAN gave after the learned potential's quench.", "known_error": "Against 31 measured amorphous metals it was 3% high on average, and its root-mean-square error in a change was 9%.", "g_per_cm3": 2.47}, "resistivity": {"method": "Calculated by the Kubo–Greenwood formula, in r²SCAN without spin, by our plane-wave PAW DFT code, at 500 eV on a shifted 3×3×3 mesh. The formula's delta function is broadened to a half-width of 0.1 eV at 1/e of its height. The conductivity is averaged over the axes. The structure is VASP's relaxed one, with no thermal motion, so the temperature enters only by the Fermi function. Spin–orbit coupling, localisation beyond the cell, and a real sample's impurities, voids and surfaces are left out.", "known_error": "It narrowly missed our bar on 93 measured amorphous metals with under 40% of Mn, Fe and Co. It was about 10% low on average, and the root-mean-square error of the logarithm was 26% (32% among films), against 53% for one constant. By a split made afterwards, the 71 that are based on transition metals give 21% against 28%, with 83% of clearly different pairs in the right order, where our bar is 85%. All ten that measure over 300 µΩ cm came out at 0.4 to 0.7 of that. Only one of the 93 held nitrogen, and none was a boride or phosphide of an early transition metal.", "cautions": ["Some of these results are doubtful; see the notes after them."], "at_300_k_microohm_cm": 111.0, "at_other_broadenings_microohm_cm": {"0.05 eV": 108.0, "0.2 eV": 122.0, "0.4 eV": 158.0}, "notes_on_the_results": {"cautions": ["In this cell, the program found no broadening at which the conductivity is level at 300 K.", "Among the checked alloys that were calculated at 100 to 200 µΩ cm, one constant did as well as this method (22%), so a small difference from another such alloy may not be real."]}}, "density_of_states": {"method": "Our sums over the same levels, in r²SCAN without spin, by our plane-wave PAW DFT code, each broadened by exp(−x²/s²) with s = 0.15 eV, and counting both spins.", "known_error": "It wasn't checked against measurements. A measured Sommerfeld coefficient is larger than the bare one, by the electrons' coupling to vibrations and spins.", "at_the_fermi_level_per_ev_and_atom": 1.2}, "notes_on_the_results": {"caution": ["Some or all of this alloy's cells have partly unmixed, into domains about as wide as a cell. So the values can depend on the cell's size, and needn't be a uniform glass's."]}, "run_times": ["r²SCAN ground state and Kubo–Greenwood sums in our DFT code (100 atoms): 664 s on 16 vCPUs (AMD EPYC)."]}